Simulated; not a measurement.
{"formula": "YRh3B", "space_group": "Pm-3m", "property": "phonon spectrum", "method": {"name": "harmonic phonons by finite displacements in r²SCAN", "program": "The DFT code for the forces and phonopy 4.13 for the interpolation, with our own scripts for the force constants and sums", "known_error": "In our tests on crystals that r²SCAN makes magnetic metals, the highest optical frequency at Γ, without any longitudinal shift, was typically 4% from the measured one and at worst 19% (12 crystals), but it gave a stable ferromagnet (hcp Co) a large imaginary mode in two programs."}, "notes": ["The force constants are from frozen waves at 5 distinct wavevectors, on a superlattice that is at least 11 Å across.", "The electrons are smeared by 0.15 eV, which weakens any anomaly that comes from the Fermi surface.", "The sums over the modes are given whether or not the crystal survives to each temperature, and leave out anharmonicity, thermal expansion, the electrons' part and the spins' part.", "The k-points can move a metal's low modes far: in our tests a denser mesh raised one by half in one metal, and made a large imaginary one real in another.", "The spectrum is that of this magnetic state, and weak moments that the real metal lacks could hide an instability.", "An instability that the Fermi surface causes between the calculated wavevectors could be missed, as could a weak one to a uniform strain.", "The Debye temperature is that of a Debye spectrum with the same mean frequency, and can lie far from the usual one, which rests on the sound waves.", "The dispersion's lines are in the reciprocal axes of the conventional cell, and run from Γ up to the wave that doubles the primitive cell. A point with * is interpolated, which is least sure for the lowest branches, and can make a real mode imaginary."], "caution": "The crystal's structure or ground state is in some doubt; see the notes after the results.", "values": {"has_imaginary_modes": false, "highest_frequency_cm-1": 640, "optical_frequencies_at_gamma_cm-1": [111, 111, 111, 149, 149, 149, 178, 178, 178, 510, 510, 510], "frequencies_at_zone_boundary_cm-1": {"X": [95, 95, 100, 100, 143, 143, 143, 159, 172, 172, 176, 215, 512, 512, 636], "R": [102, 102, 102, 121, 121, 121, 184, 184, 184, 187, 187, 270, 640, 640, 640], "M": [110, 110, 111, 118, 139, 139, 151, 162, 178, 178, 183, 250, 512, 638, 638]}, "dispersion_cm-1": {"(ζ, 0, 0)": {"ζ = 0": [0, 0, 0, 111, 111, 111, 149, 149, 149, 178, 178, 178, 510, 510, 510], "ζ = 1/8*": [28, 28, 57, 112, 112, 137, 147, 147, 150, 177, 177, 179, 511, 511, 529], "ζ = 1/4*": [55, 55, 99, 114, 114, 145, 145, 154, 174, 175, 175, 185, 512, 512, 574], "ζ = 3/8*": [79, 79, 110, 110, 129, 143, 143, 157, 173, 173, 178, 207, 512, 512, 618], "ζ = 1/2": [95, 95, 100, 100, 143, 143, 143, 159, 172, 172, 176, 215, 512, 512, 636]}, "(ζ, ζ, 0)": {"ζ = 0": [0, 0, 0, 111, 111, 111, 149, 149, 149, 178, 178, 178, 510, 510, 510], "ζ = 1/8*": [40, 45, 76, 114, 133, 140, 146, 148, 149, 176, 178, 179, 511, 527, 531], "ζ = 1/4*": [74, 77, 119, 127, 141, 142, 143, 165, 171, 174, 179, 199, 513, 572, 579], "ζ = 3/8*": [95, 104, 122, 127, 131, 140, 154, 162, 177, 178, 180, 236, 512, 619, 622], "ζ = 1/2": [110, 110, 111, 118, 139, 139, 151, 162, 178, 178, 183, 250, 512, 638, 638]}, "(ζ, ζ, ζ)": {"ζ = 0": [0, 0, 0, 111, 111, 111, 149, 149, 149, 178, 178, 178, 510, 510, 510], "ζ = 1/8*": [53, 53, 90, 134, 134, 144, 146, 147, 147, 178, 178, 178, 528, 528, 534], "ζ = 1/4": [87, 87, 138, 139, 139, 143, 160, 167, 167, 179, 179, 212, 573, 573, 585], "ζ = 3/8*": [102, 102, 123, 125, 125, 126, 177, 182, 182, 183, 183, 255, 620, 620, 626], "ζ = 1/2": [102, 102, 102, 121, 121, 121, 184, 184, 184, 187, 187, 270, 640, 640, 640]}}, "density_of_states": {"bin_width_cm-1": 40, "percent_of_modes": [0, 3, 15, 30, 27, 4, 2, 0, 0, 0, 0, 0, 4, 5, 4, 7]}, "mean_frequency_cm-1": 233, "mean_frequency_by_element_cm-1": {"Y": 153, "Rh": 153, "B": 553}, "debye_temperature_of_the_mean_frequency_K": 447, "widest_gap_cm-1": 240, "branch_groups": [{"branches": 12, "range_cm-1": [0, 270], "kinetic_energy_percent": {"Rh": 74, "Y": 25}}, {"branches": 3, "range_cm-1": [510, 640], "kinetic_energy_percent": {"B": 94}}], "zero_point_energy_meV_per_atom": 43.4, "vibrational_free_energy_meV_per_atom": {"50 K": 43, "100 K": 40, "200 K": 24, "298 K": -2, "600 K": -121, "1000 K": -337}, "vibrational_entropy_J_per_K_mol_atoms": {"50 K": 2.3, "100 K": 9.2, "200 K": 20.9, "298 K": 29.2, "600 K": 45.4, "1000 K": 57.8}, "isochoric_heat_capacity_J_per_K_mol_atoms": {"50 K": 6.0, "100 K": 13.9, "200 K": 19.5, "298 K": 21.8, "600 K": 24.0, "1000 K": 24.6}, "isochoric_specific_heat_at_298_K_J_per_g_K": 0.267, "mean_on_site_force_constant_N_per_m": {"Y": 130, "Rh": 169, "B": 203}, "rms_displacement_along_one_axis_at_298_K_Å": {"Y": 0.069, "Rh": 0.067, "B": 0.075}, "rms_displacement_along_one_axis_at_0_K_Å": {"Y": 0.037, "Rh": 0.035, "B": 0.057}}, "structure": {"cell": {"a": 4.175}, "sites": [["Y", "1a", 0, 0, 0], ["Rh", "3c", 0, 0.5, 0.5], ["B", "1b", 0.5, 0.5, 0.5]], "relaxed_in": "r²SCAN", "starting_structure": "a measured one from the Crystallography Open Database"}, "ground_state": {"method": "r²SCAN", "program": "dft", "energy_above_hull_meV_per_atom": 0, "magnetic_order": "ferromagnetic", "kind_of_order_is_decided_in_this_method": false}, "notes_on_the_results": {"notes": ["The zone's boundary is listed only where a wave doubles the cell. The softest mode there has 90% of its kinetic energy on Rh, and moves the atoms mostly across the wavevector. B moves furthest.", "The forces are those of its calculated ferromagnetic order at 0 K.", "The remaining notes are on the crystal's structure and ground state.", "The magnetic order is undecided, since the lowest states are too close to rank with confidence. DFT often gives a metal weak moments that the real one lacks, so this one's may not be real."]}, "run_times": {"this_property": ["r²SCAN single point (5 atoms, 12×12×12 k-mesh, spin-polarised): 29 s on 4 vCPUs (AMD EPYC).", "r²SCAN single point, 11 runs (spin-polarised): from 61 s (5 atoms, 12×12×12 k-mesh) to 7.5 min (20 atoms, 432 k-points) on 16 vCPUs (AMD EPYC), summing to 26 min.", "phonopy, phonon spectrum and thermal properties from given force constants (5 atoms): 2 s on 4 vCPUs (AMD EPYC).", "phonopy, phonon density of states from given force constants (5 atoms): 2 s on 4 vCPUs (AMD EPYC).", "phonopy, phonon dispersion from given force constants (5 atoms): 2 s on 4 vCPUs (AMD EPYC).", "Together these used 6.9 vCPU-hours."]}}